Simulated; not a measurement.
{"step": "SiI2CH3* → SiICH3* + I*", "face": "tetragonal MoSi₂(112)", "about": "Part of a network of reactions for the thermal atomic layer deposition of MoSi2 on itself. The slab was cut from the crystal at rev-vdW-DF2's lattice (a = 3.215, c = 7.867 Å), and is 8.3 Å thick, with its lowest 57% of atoms held and Si outermost. In rev-vdW-DF2 it had the lowest surface energy of 19 endings of 9 low-index faces that aren't polar, each in its smallest cell, at chemical potentials midway between those of the film's equilibria with its two neighbouring solids. In rev-vdW-DF2's tests of this slab with Cl, CO and an adatom, a finer k-mesh than the energies' moved an energy of adsorption by up to 0.02 eV (1.8%), a wider cell (where the site was the same) by 0.03 eV (2.3%), and more held layers by 0.09 eV (7.4%), where the percentages are of those energies' mean size. Its outer atoms shift off their symmetric places, in patterns that lie within 0.02 eV a cell of one another. The film is taken to be this form of the crystal, though it may grow in another, or be amorphous.", "method": "Plane-wave PAW DFT in our DFT code. rev-vdW-DF2 made the structures and vibrations, from starts that learned potentials proposed, and r²SCAN+rVV10, optB88-vdW and RPBE are single points on those structures. optB88-vdW is close kin to rev-vdW-DF2, so their agreement shows little, and RPBE has no dispersion, so it binds large fragments too weakly. A star marks what is adsorbed. Each fragment is alone in its cell on a clean face, where a film that grows is crowded and rough. Energies are electronic, with no zero-point energy unless they say so. The slab is Mo24Si60, with its lowest 48 atoms held, in a cell of 1.24 nm² by 25 Å, with a dipole correction. Its k-mesh is 2×2 shifted for structures and 3×3 for energies, which are extrapolated from a Gaussian smearing of 0.2 eV. Each energy had a search for lower electronic states. rev-vdW-DF2's also tested for a magnet, and the other methods have spin only where it found one. Wavenumbers are with the slab held still, so by the reduced mass the stretch of a bond to one of its atoms is too low, by up to about half where that atom is much the lighter. Reactants and products are each at their lowest found, and apart, from runs that aren't among those timed here. Atoms count as bonded within 1.22 times the sum of their covalent radii plus 0.1 Å, and hollows of different stacking aren't told apart.", "search": "The learned potential PET-MAD began 18 scans and 40 guesses with the bonds half made, and refined the lowest, which it also tried at 24 other places. Another learned potential climbed from 32 copies of the lowest tops. DFT tried 3 of the lowest paths, and a lower one may exist. Moves between sites and conformers are taken to be faster than the step. One calculator jumped between all these structures, which is the likely cause of any warning on its trajectory's energy.", "known_errors": ["Against 15 barriers of small molecules on Ru, Rh, Ir and NiAl, derived from measurements (three are those of functionals that match molecular beams, one of them RPBE), the mean absolute error was 0.41 eV (46% of the mean size) in rev-vdW-DF2, 0.50 (55%) in r²SCAN+rVV10, 0.35 (39%) in optB88-vdW and 0.16 (18%) in RPBE. On average rev-vdW-DF2 put the 7 from the gas 0.56 eV (77%) too low, the 5 splittings on the surface 0.29 eV (31%) too low and the 3 recombinations 0.28 eV (22%) too high. In rev-vdW-DF2, 29 differences between them of over 0.2 eV (0.87 on average) were 58% off, and 86% had the right sign. So rev-vdW-DF2 missed our pass mark (0.2 eV and 25%, with differences under 50% off and 85% right in sign). RPBE met it. Trends between faces are barely tested. No measured case had a halogen, a precursor or a large ligand, or was on Mo or a silicide.", "A random 162 steps were searched again on PET-MAD alone, about three times as hard and from another seed. In rev-vdW-DF2 its top was over 0.1 eV lower (about 14% of a typical barrier) in 24, and that much higher in 11. Only 10 of the lower ones were converged saddles that lead to the products, and those were at most 0.5 eV lower.", "As a test of the program alone, VASP made r²SCAN+rVV10 single points on the same structures for 1099 steps of smaller fragments without spin. Its barriers differed from our DFT code's by a mean 0.004 eV (0.6% of their mean size), and by at most 0.03."], "outcome": "The top is a saddle that was converged on DFT's forces, with a negative curvature along its mode. DFT relaxations from its two sides gave the structures before and after it. Those could stop at 0.05 eV/Å, so either may be a shelf and no true minimum.", "top_above_the_reactants_eV": {"r²SCAN+rVV10": 0.46, "optB88-vdW": 0.43}, "reaction_energy_eV": {"rev-vdW-DF2": -0.41, "r²SCAN+rVV10": -0.46, "optB88-vdW": -0.34, "RPBE": -0.31, "range": "0.15 eV, 39% of their mean size (0.12 eV without RPBE)", "signs": "agree"}, "rates": {"about": "By transition-state theory, at kT/h over the highest in free energy of the top and the two sides, with no tunnelling, diffusion or count of equivalent paths. Where two fragments meet, a constant is per site, and is to be multiplied by both coverages. The adsorbate's atoms vibrate harmonically on a rigid slab, with imaginary modes and those under 50 cm⁻¹ raised to that, which understates the entropy of what is loosely bound.", "°C": [200, 300, 400], "forward": {"rev-vdW-DF2_zero_point_change_to_the_top_eV": -0.02, "rev-vdW-DF2_prefactor_over_the_top_at_300_°C_per_s": "2.0e+12", "log10_rate_constant_per_s": {"rev-vdW-DF2": [8.3, 9.0, 9.5], "r²SCAN+rVV10": [7.6, 8.4, 9.0], "optB88-vdW": [7.9, 8.7, 9.2], "RPBE": [8.3, 9.0, 9.5], "range": [0.7, 0.6, 0.5], "range_without_RPBE": [0.7, 0.6, 0.5]}}, "backward": {"rev-vdW-DF2_zero_point_change_to_the_top_eV": -0.01, "rev-vdW-DF2_prefactor_over_the_top_at_300_°C_per_s": "2.9e+12", "log10_rate_constant_per_s": {"rev-vdW-DF2": [4.0, 5.5, 6.5], "r²SCAN+rVV10": [2.8, 4.5, 5.7], "optB88-vdW": [4.4, 5.8, 6.8], "RPBE": [5.1, 6.4, 7.3], "range": [2.3, 1.9, 1.6], "range_without_RPBE": [1.6, 1.3, 1.1]}}}, "in_rev-vdW-DF2": {"apart": {"SiI2CH3*": "Si to 1 Si", "SiICH3*": "Si to 1 Mo and 1 Si", "I*": "I to 1 Si"}, "along_the_path": {"before": {"eV_against_the_top_on_the_structures_mesh": -0.41, "parting_Si5–I7_Å": 2.49, "bonded": "Si to 1 Si"}, "top": {"eV_against_the_top_on_the_structures_mesh": 0.0, "parting_Si5–I7_Å": 2.9, "bonded": "Si to 1 Si; I to 1 Si"}, "after": {"eV_against_the_top_on_the_structures_mesh": -0.59, "parting_Si5–I7_Å": 4.17, "bonded": "Si to 2 Si; I to 1 Si"}}, "at_the_top": {"bonds_to_the_slab_Å": {"Si5–Si(s)": [2.34], "I7–Si(s)": [2.68]}, "own_bonds_Å": {"C1–H2": 1.1, "C1–H3": 1.1, "C1–H4": 1.1, "C1–Si5": 1.88, "Si5–I6": 2.5, "Si5–I7": 2.9}, "bader_charge_e": -0.26, "bader_charges_e": {"C1": -0.72, "H2": 0.03, "H3": 0.04, "H4": 0.03, "Si5": 1.19, "I6": -0.48, "I7": -0.35}, "work_function_eV": {"clean": 4.58, "with_it": 4.54}, "largest_move_of_a_slab_atom_Å": 0.14, "wavenumbers_cm-1": "15i 11 29 50 68 95 118 145 155 170 239 328 669 746 765 1216 1384 1386 2938 3014 3040", "structure_Å": "C1 0.00 0.00 3.23; H2 -0.83 0.70 3.41; H3 0.43 -0.31 4.19; H4 -0.39 -0.88 2.70; Si5 1.28 0.86 2.15; I6 2.45 2.63 3.47; I7 3.31 -1.14 2.65; Si(s) 0.54 1.80 0.14; Si(s) 3.78 -1.48 0.03"}}, "run_times": ["a search for a fragment's poses with the learned potential PET-MAD (91 atoms): 537 s on 16 vCPUs (AMD EPYC).", "a search for a step's saddles with the learned potential PET-MAD (91 atoms): 1,420 s on 16 vCPUs (Intel Xeon).", "rev-vdW-DF2 search for a saddle and its ends in our DFT code, with the learned potential PET-MAD choosing the steps, 2 runs (91 atoms): 414 to 685 s each on 16 vCPUs (AMD EPYC, Intel Xeon).", "rev-vdW-DF2 relaxation of a slab in our DFT code (84 atoms): 23 s on 16 vCPUs (AMD EPYC).", "rev-vdW-DF2 single point on a slab in our DFT code, with a search for lower electronic states, 3 runs (84 to 91 atoms): 16 to 208 s each on 16 vCPUs (AMD EPYC).", "r²SCAN+rVV10 single point on a slab in our DFT code, with a search for lower electronic states, 2 runs (84 to 91 atoms): 92 to 127 s each on 16 vCPUs (AMD EPYC).", "optB88-vdW single point on a slab in our DFT code, with a search for lower electronic states, 2 runs (84 to 91 atoms): 29 to 49 s each on 16 vCPUs (AMD EPYC).", "RPBE single point on a slab in our DFT code, with a search for lower electronic states, 2 runs (84 to 91 atoms): 41 to 54 s each on 16 vCPUs (AMD EPYC, Intel Xeon).", "searches for saddles and their ends with a learned potential, and not DFT (91 atoms): 23 s on one shared H100.", "rev-vdW-DF2 force constants of an adsorbate by finite differences in our DFT code, 2 runs (91 atoms): 290 to 469 s each on 16 vCPUs (Intel Xeon)."]}